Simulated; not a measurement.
{"title": "the first reaction of H₂O₂ near the Si–Si back bond of (*Si)₂(*SiH)SiH, on Si(100)-(2×1), with one H on each dimer atom (doped with As)", "sort": "an etchant's first reaction at a bond", "process": "chemical etching, by neutral molecules or atoms in a vacuum, with no ions, light or solvent", "equation": "the surface + H₂O₂(g) → H₂O (near the surface, with no covalent bond to it) + O (on its neighbour Si41 and a further Si46), with the surface's Si35–Si46 and As37–Si41 parted", "notation": "A star marks an atom that is bound to the rest of the solid, a dot a dangling bond, and (g) one molecule or atom in the gas.", "surface": "Si(100)-(2×1), with one H on each dimer atom. As took the place of one Si atom below the surface, two bonds from the reacting atom. The cell is neutral.", "molecules": ["H₂O₂, hydrogen peroxide"], "method": {"slab": "The slab was cut from the bulk crystal, with 7 atomic layers and an H-capped back. The lowest 2 layers and their H are held. For this record DFT relaxed all but the 32 held atoms of the slab's 80 (Si₅₅AsH₂₄), in a periodic cell of 10.87 by 10.87 Å at 90° (1.18 nm²) that is 25 Å high. The cell's sides and the held atoms' places were set beforehand, with our DFT code, another plane-wave PAW code.", "dft": "Plane-wave PAW DFT in VASP 6.6.1, with a cutoff of 500 eV, a 2×2 mesh of k-points shifted from Γ by 0.5 and 0.5 of a step, Gaussian smearing of 0.01 eV and a dipole correction. Each gas is one molecule in a box, at the same cutoff. The PAW datasets are VASP's As_GW, H_GW, O_GW_new and Si, whose projectors are applied in real space on slabs. Structures were converged on r²SCAN+rVV10's own forces, to 0.03 eV/Å unless a doubt says otherwise, by our optimiser, in which a learned potential only chooses the next point. Each energy is then a single point from a fresh start, with its total moment held at a whole number. Where a closed shell on a slab had orbitals that polarise easily, or a narrow gap, a start with opposed moments was tried too, and a triplet if that won, if the gap was narrow or, in r²SCAN+rVV10, if one atom had filled and empty levels close together. A molecule with a small gap was tried at other total moments. Other methods began from r²SCAN+rVV10's moments, and on a slab kept an open shell's total. The lowest state is given, and that search can miss a lower one. The values in HSE06-D3(BJ), rev-vdW-DF2 and RPBE are such single points on r²SCAN+rVV10's structures, and not those methods' own minima or saddles. RPBE has no dispersion term, so can put a state that dispersion binds, as it does a large adsorbed molecule, far too high. Short launches in RPBE start each run, seed its spins, and print the charges of r²SCAN+rVV10's orbitals, which they then hold still. Their energies and forces, of which VASP can warn, aren't used. HSE06's exact exchange is on VASP's coarser grid (PRECFOCK = Fast), which by an estimate puts about 1% of such cases off by 0.02 to 0.05 eV, or over 10% of a small value.", "search": "Paths were searched with the potential PET-MAD (PET-MAD-S 1.6, learned from r²SCAN without spin), with D3(BJ) added. From 5 choices of reacting atoms it relaxed 112 poses with the bonds half made, tried to climb from 16 of them to saddles, and drove the bonds from 10 other starts, and found 14 paths, repeats included. The choices were of these sorts: end on; side on. 6 of the lowest paths were then tried in DFT. The record gives one that runs downhill from the gas if there is one, and otherwise the lowest, preferring those without side reactions. Each saddle has a negative curvature in DFT, and was followed down on both sides. A lower path, or another reaction altogether, may exist. Any barrier between the gas and the path's start wasn't searched for in DFT. Beside those counts, a second search from 40 new starts, with another learned potential, offered DFT no further path. Paths that begin after some other reaction were refused.", "zero_point_terms": "They are harmonic, from the vibrations of 14 atoms at and around the reacting bonds, with all the others held. DFT's are from central differences of 0.03 Å, which soften the turning of an X–H, so that a free H₂'s or HF's reads up to about 200i cm⁻¹. "}, "known_errors": ["Where 17 saddles from the same search were set against experiments, mostly for small molecules on silicon and metals, r²SCAN+rVV10's energy from the gas was off by 0.38 eV on average (70% of their mean size), and too low in 16. Against seven measured activation energies of eliminations from silanes, halodisilanes and germanes in the gas, r²SCAN+rVV10 with zero-point terms was off by 0.18 eV on average (8%), and missed our mark on the changes between like reactions (0.28 eV off, or about 100% of their mean size). On those molecules ωB97M-V (7%) and CCSD(T) (5%) met our marks. The highest step of one atom's removal didn't predict the measured activation energies of eight whole etches of Si and SiO₂, and missed our mark. Three of those, all by halogens or their atoms, had a stage for which no path to a stable product was found, and the other five were off by 0.8 eV on average (about 80%). These checks, and any counts of repeated searches, are from calculations in our DFT code, another code. The quickest 26 of 28 steps that were searched afresh in both codes had the same sort of outcome, though in one a search found only a part of the path. Their r²SCAN+rVV10 barriers and other energies differed by a mean 0.018 eV (under 2%), and by at most 0.05 eV but for two reaction energies (0.13 and 0.28 eV), whose searches probably found different products. The other 2 weren't compared.", "In a random 44 steps with a whole barrier, a harder search from another seed moved that by a mean 0.04 eV (3%), and lowered no highest saddle by over 0.05 eV, but in two it found only a barrier 0.3 or 0.5 eV (5 or 48%) higher. Of eight with a partial or stray path, it lowered one by 1.05 eV (75% of those barriers' mean). Of 11 with no barrier, it gave a saddle in one. ", "Energies are electronic ones, extrapolated to no smearing, with no zero-point, thermal or entropy terms and no spin–orbit coupling. They hold for this slab and coverage, and the slab's size wasn't varied for this case.", "Only this bond was searched, so the etchant may react more easily at another. ", "One dopant atom in so small a slab is very heavy doping (about 2% of its Si atoms), with no depletion layer. Where its carrier leaves the band for the reacting site, the k-mesh is coarse: in our DFT code a finer one lowered two such barriers on B-doped Si by 0.09 eV (6%). "], "doubts": ["This is the flat monohydride, whereas a wafer that was last cleaned in HF is rougher and richer in H.", "Some of these results are doubtful; see the notes after them."], "reacting_bonds": {"mechanism_searched": "A search for the cleavage of just this bond found no path from the whole etchant and surface. So this one asked only for one O–O bond's parting beside it, and the equation tells what followed.", "how_the_search_began": "side on", "bonds_to_break": ["O81–O82"], "pairs_that_the_search_drew_together": ["Si49–O81", "Si41–O82"], "bonds_free_to_break_or_stay": ["Si49–Si41"]}, "outcome": "One saddle was found on the path.", "values": [{"quantity": "barrier", "definition": "The energy of the saddle less that of the adsorbed complex. The path itself starts 0.04 eV above the latter, and no barrier between those two was calculated.", "eV": {"r²SCAN+rVV10": 0.22, "HSE06-D3(BJ)": 0.46, "rev-vdW-DF2": 0.11, "RPBE": 0.16}, "agreement": "The slab's 3 methods with dispersion span 0.35 eV, or 159% of r²SCAN+rVV10's value.", "zero_point_term_to_add_eV": {"r²SCAN+rVV10": -0.09}}, {"quantity": "saddle's energy from the gas", "definition": "The energy of the saddle less that of the reactants apart. It's negative where the saddle lies below the gas's level.", "eV": {"r²SCAN+rVV10": -0.13, "HSE06-D3(BJ)": 0.17, "rev-vdW-DF2": -0.21, "RPBE": 0.3}, "agreement": "The slab's 3 methods with dispersion disagree on the sign, and span 0.38 eV, or 292% of r²SCAN+rVV10's value. RPBE, without dispersion, has the opposite sign to r²SCAN+rVV10.", "zero_point_term_to_add_eV": {"r²SCAN+rVV10": -0.06}}, {"quantity": "reverse barrier", "definition": "The energy of the saddle less that of the path's end.", "eV": {"r²SCAN+rVV10": 3.97, "HSE06-D3(BJ)": 4.11, "rev-vdW-DF2": 3.74, "RPBE": 3.86}, "agreement": "The slab's 3 methods with dispersion span 0.37 eV, or 9% of r²SCAN+rVV10's value.", "zero_point_term_to_add_eV": {"r²SCAN+rVV10": -0.06}}, {"quantity": "largest rise", "definition": "Each method's own largest rise from one state to a later one, between the reactants and the products, among the states that it calculated. In r²SCAN+rVV10 it's from the adsorbed complex to the saddle.", "eV": {"r²SCAN+rVV10": 0.22, "HSE06-D3(BJ)": 0.46, "rev-vdW-DF2": 0.11, "RPBE": 0.3}, "agreement": "The slab's 3 methods with dispersion span 0.35 eV, or 159% of r²SCAN+rVV10's value.", "zero_point_term_to_add_eV": {"r²SCAN+rVV10": -0.09}}, {"quantity": "adsorption energy", "definition": "The energy of the adsorbed complex less that of the reactants apart. It's negative where the gas binds, before it reacts. Only places near the reacting sites were searched.", "eV": {"r²SCAN+rVV10": -0.34, "HSE06-D3(BJ)": -0.3, "rev-vdW-DF2": -0.31, "RPBE": 0.14}, "agreement": "The slab's 3 methods with dispersion agree on the sign, and span 0.04 eV, or 12% of r²SCAN+rVV10's value. RPBE, without dispersion, has the opposite sign to r²SCAN+rVV10.", "zero_point_term_to_add_eV": {"r²SCAN+rVV10": 0.04}}, {"quantity": "reaction energy", "definition": "The energy of the path's end less that of the reactants apart. It's negative where the step releases energy. The product is the minimum in which this path ends, and may not be the lowest.", "eV": {"r²SCAN+rVV10": -4.09, "HSE06-D3(BJ)": -3.94, "rev-vdW-DF2": -3.95, "RPBE": -3.56}, "agreement": "The slab's 3 methods with dispersion agree on the sign, and span 0.15 eV, or 4% of r²SCAN+rVV10's value. RPBE, without dispersion, has the same sign as r²SCAN+rVV10.", "zero_point_term_to_add_eV": {"r²SCAN+rVV10": 0.01}}], "rate_constants": {"about": "log₁₀ of rates in s⁻¹ over one saddle at one site, by harmonic transition-state theory. Each takes its method's energies, and r²SCAN+rVV10's quantum vibrations of the atoms that the zero-point terms cover, with those under 50 cm⁻¹ raised to that. The spread is that of the methods with dispersion. It isn't the whole error, since tunnelling, other paths, anharmonic motion and the other atoms' entropy are left out. None is given where a barrier is too low for the theory, or from a molecule that the method binds by under 3kT. They haven't been checked against measurements, and aren't rates of growth or etching.", "tables": [{"of": "From the gas over the saddle. It's for a free site and an ideal gas at 1 Torr, and holds while adsorbed molecules mostly desorb again. None is given where they would mostly fill the site.", "rates": [{"celsius": 25, "log10_per_second": {"r²SCAN+rVV10": null, "HSE06-D3(BJ)": 0.9, "rev-vdW-DF2": null, "RPBE": -1.3}}, {"celsius": 250, "log10_per_second": {"r²SCAN+rVV10": null, "HSE06-D3(BJ)": 2.2, "rev-vdW-DF2": null, "RPBE": 0.9}}, {"celsius": 600, "log10_per_second": {"r²SCAN+rVV10": 4.8, "HSE06-D3(BJ)": 3.1, "rev-vdW-DF2": null, "RPBE": 2.3}}]}, {"of": "From the adsorbed complex over the saddle. The molecule can desorb instead, so this doesn't rank gases by how readily they react.", "rates": [{"celsius": 25, "log10_per_second": {"r²SCAN+rVV10": 11.0, "HSE06-D3(BJ)": 6.8, "rev-vdW-DF2": null, "RPBE": null}}, {"celsius": 250, "log10_per_second": {"r²SCAN+rVV10": null, "HSE06-D3(BJ)": 9.8, "rev-vdW-DF2": null, "RPBE": null}}, {"celsius": 600, "log10_per_second": {"r²SCAN+rVV10": null, "HSE06-D3(BJ)": 11.5, "rev-vdW-DF2": null, "RPBE": null}}]}, {"of": "Backwards from the path's end over the saddle. ", "rates": [{"celsius": 25, "log10_per_second": {"r²SCAN+rVV10": -52.8, "HSE06-D3(BJ)": -55.3, "rev-vdW-DF2": -49.1, "RPBE": -51.1}, "spread_in_decades": 6.2}, {"celsius": 250, "log10_per_second": {"r²SCAN+rVV10": -24.2, "HSE06-D3(BJ)": -25.6, "rev-vdW-DF2": -22.1, "RPBE": -23.3}, "spread_in_decades": 3.5}, {"celsius": 600, "log10_per_second": {"r²SCAN+rVV10": -9.0, "HSE06-D3(BJ)": -9.8, "rev-vdW-DF2": -7.7, "RPBE": -8.4}, "spread_in_decades": 2.1}]}]}, "notes": ["HSE06-D3(BJ)'s values, and any that build on them, are less sure for the surface before the step, the saddle and the adsorbed complex, where r²SCAN+rVV10's gap is under 0.3 eV, since exact exchange on so few k-points can open a false gap."], "states": {"about": "All of these are r²SCAN+rVV10's, unless a key names another method. An atom's number is its place in the cell, and a bonded neighbour is any atom within about 1.3 times the sum of the covalent radii, which at a saddle can be a mere contact. Energies count from the surface before the step, with any arriving gas far away. An imaginary wavenumber is from DFT's curvature along a direction that the optimiser's model gave, so its size is roughly a lower limit. Stiff vibrations are the harmonic ones above 1300 cm⁻¹, of the atoms around the reacting bonds alone. An atom's moment is that within its Voronoi cell. A slab's gap and edges are those of the whole thin slab at its k-points, surface states and underside included, so they aren't the material's own. Those points omit Γ, so they can overstate even the slab's gap, and serve only to compare states. Where a molecule has no bound empty level, its LUMO is a state of its box. The dipole is the whole cell's, and is positive where its positive end is on top. Bader's charges are left out where their basins were doubtful, and on a slab with covalent bonds between like atoms, where their signs can mislead. Hirshfeld's are on another scale, and are usually several times smaller. ", "in_order": [{"state": "the surface before the step", "is": "a minimum", "lengths_Å": {"Si49–Si41": 2.35}, "stiff_vibrations_per_cm": [2152, 2156, 2160], "bonded_neighbours_Å": {"Si41": "Si50 2.35, Si49 2.35, Si34 2.37, As37 2.40", "Si49": "H73 1.49, Si48 2.34, Si41 2.35, Si52 2.40"}, "hirshfeld_charges_e": {"Si41": 0.03, "Si49": 0.07}, "moments_muB": {"cell": 1.0}, "gap_eV": {"r²SCAN+rVV10": 0.0, "HSE06-D3(BJ)": 0.0}, "dipole_e_Å": 0.07}, {"state": "the arriving gas", "is": "a molecule of H₂O₂", "lengths_Å": {"O81–O82": 1.45}, "stiff_vibrations_per_cm": [1326, 1430, 3721, 3733], "bonded_neighbours_Å": {"O81": "H83 0.97, O82 1.45", "O82": "H84 0.97, O81 1.45"}, "hirshfeld_charges_e": {"O81": -0.16, "O82": -0.16}, "homo_lumo_gap_eV": {"r²SCAN+rVV10": 5.91, "HSE06-D3(BJ)": 7.35}}, {"state": "the adsorbed complex", "is": "a minimum off the path, the lowest that was found with the gas whole, which may lie at another site", "energy_eV": -0.34, "lengths_Å": {"O81–O82": 1.45, "H84–H73": 1.79, "H83–Si54": 2.78}, "stiff_vibrations_per_cm": [1348, 1415, 2112, 2156, 2185, 3606, 3618], "bonded_neighbours_Å": {"Si54": "H78 1.50, Si45 2.35, Si46 2.35, Si55 2.40", "H73": "Si49 1.50", "O81": "H83 0.97, O82 1.45", "O82": "H84 0.97, O81 1.45", "H83": "O81 0.97", "H84": "O82 0.97"}, "hirshfeld_charges_e": {"Si54": 0.07, "H73": -0.07, "O81": -0.12, "O82": -0.14, "H83": 0.12, "H84": 0.13}, "moments_muB": {"cell": 1.0}, "gap_eV": {"r²SCAN+rVV10": 0.0, "HSE06-D3(BJ)": 0.0}, "dipole_e_Å": 0.01}, {"state": "the path's start", "is": "a minimum", "energy_eV": -0.3, "lengths_Å": {"O81–O82": 1.45, "Si49–O81": 3.91, "Si41–O82": 3.19, "Si49–Si41": 2.35}}, {"state": "the saddle", "is": "a saddle", "energy_eV": -0.13, "lengths_Å": {"O81–O82": 1.61, "Si49–O81": 3.83, "Si41–O82": 2.58, "Si49–Si41": 2.35}, "imaginary_wavenumber_per_cm": 710, "stiff_vibrations_per_cm": [2134, 2146, 2158, 3678, 3694], "bonded_neighbours_Å": {"Si41": "Si49 2.35, Si50 2.35, Si34 2.38, As37 2.48", "Si49": "H73 1.50, Si48 2.34, Si41 2.35, Si52 2.39", "O81": "H83 0.97, O82 1.61", "O82": "H84 0.97, O81 1.61"}, "hirshfeld_charges_e": {"Si41": 0.04, "Si49": 0.07, "O81": -0.18, "O82": -0.13}, "moments_muB": {"cell": 1.0, "O81": 0.16}, "gap_eV": {"r²SCAN+rVV10": 0.01, "HSE06-D3(BJ)": 0.05}, "dipole_e_Å": -0.09}, {"state": "the path's end", "is": "a minimum", "energy_eV": -4.09, "lengths_Å": {"O81–O82": 2.86, "Si49–O81": 4.67, "Si41–O82": 1.72, "Si49–Si41": 2.38}, "stiff_vibrations_per_cm": [1640, 2146, 2164, 2166, 3622, 3839], "bonded_neighbours_Å": {"Si41": "O82 1.72, Si49 2.38, Si50 2.38, Si34 2.40", "Si49": "H73 1.50, Si48 2.36, Si41 2.38, Si52 2.41", "O81": "H83 0.96, H84 0.97", "O82": "Si46 1.71, Si41 1.72"}, "hirshfeld_charges_e": {"Si41": 0.14, "Si49": 0.07, "O81": -0.32, "O82": -0.29}, "moments_muB": {"cell": 1.0, "Si35": 0.53}, "gap_eV": {"r²SCAN+rVV10": 0.68, "HSE06-D3(BJ)": 1.0}, "dipole_e_Å": -0.27, "other_bonds_since_the_reactants": "Si46–O82 and O81–H84 formed, and Si35–Si46, As37–Si41 and O82–H84 parted"}]}, "structures": {"about": "Positions in Å of the reacting groups and the atoms that hold them, with the vacuum along +z. The minima and saddles are r²SCAN+rVV10's. The slab is periodic in its plane, so two bonded atoms may be printed a cell apart.", "the path's start": "Si34 2.70 8.17 12.47; As37 5.43 5.45 12.18; Si41 4.12 6.74 13.74; Si46 1.27 9.59 13.73; Si48 1.43 3.99 13.70; Si49 3.23 4.89 14.88; Si50 5.97 7.64 14.88; Si52 4.93 3.21 14.88; H73 2.89 5.24 16.30; O81 2.24 7.60 17.53; O82 2.71 8.10 16.25; H83 2.31 6.64 17.37; H84 3.61 8.37 16.48", "the saddle": "Si34 2.71 8.16 12.48; As37 5.40 5.48 12.22; Si41 4.08 6.79 13.86; Si46 1.26 9.59 13.71; Si48 1.43 3.99 13.70; Si49 3.23 4.88 14.92; Si50 6.00 7.64 14.93; Si52 4.93 3.20 14.89; H73 2.86 5.18 16.33; O81 2.44 7.78 17.29; O82 2.78 8.00 15.73; H83 2.71 6.85 17.32; H84 3.34 8.78 15.87", "the path's end": "Si34 2.69 8.19 12.43; As37 5.30 5.57 12.30; Si41 3.69 7.18 14.37; Si46 1.68 9.19 14.36; Si48 1.43 4.02 13.72; Si49 3.17 4.95 15.01; Si50 5.92 7.70 15.02; Si52 4.91 3.28 14.92; H73 2.73 5.03 16.43; O81 3.63 8.52 17.99; O82 2.68 8.19 15.32; H83 2.91 8.56 18.63; H84 3.19 8.43 17.13"}, "notes_on_the_results": {"doubts": ["By the path's end, Si35–Si46, As37–Si41 and O82–H84 parted too. The search didn't ask for that, and the energies include it.", "In the surface before the step, the path's start, the saddle and the adsorbed complex the slab has no gap over its k-points, as where a carrier spreads through it, so its total moment is only the one that was imposed. "]}, "run_times": ["r²SCAN+rVV10 relaxation in VASP, with the learned potential PET-MAD choosing the steps (80 atoms): 327 s on 16 vCPUs (AMD EPYC).", "r²SCAN+rVV10 single point in VASP, after a rough start in RPBE, 12 runs (80 to 84 atoms): 371 to 944 s each on 32 vCPUs (AMD EPYC, Intel Xeon).", "search for the step's paths with the learned potential PET-MAD and D3(BJ), 2 runs (84 atoms): 1,651 to 4,874 s each on 16 vCPUs (AMD EPYC).", "starts for a second search with the learned potential PET-MAD and D3(BJ), 2 runs (84 atoms): 262 to 365 s each on 8 vCPUs (AMD EPYC).", "searches for saddles and their ends with a learned potential, and not DFT, 2 runs (84 atoms): 106 to 183 s each on one shared H100.", "search for the lowest product with the learned potential PET-MAD and D3(BJ) (84 atoms): 350 s on 16 vCPUs (AMD EPYC).", "r²SCAN+rVV10 relaxation in VASP, with the learned potential PET-MAD choosing the steps, 8 runs (80 to 84 atoms): 296 to 1,203 s each on 32 vCPUs (AMD EPYC, Intel Xeon).", "r²SCAN+rVV10 relaxation of a molecule in VASP, with the learned potential PET-MAD choosing the steps (4 atoms): 272 s on 8 vCPUs (AMD EPYC).", "r²SCAN+rVV10 single point of a molecule in VASP, after a rough start in RPBE (4 atoms): 99 s on 8 vCPUs (AMD EPYC).", "rev-vdW-DF2 single point of a molecule in VASP, after a rough start in RPBE (4 atoms): 37 s on 8 vCPUs (AMD EPYC).", "RPBE single point of a molecule in VASP, after a rough start in RPBE (4 atoms): 22 s on 8 vCPUs (AMD EPYC).", "HSE06-D3(BJ) single point of a molecule in VASP, after a rough start in RPBE (4 atoms): 30 s on 8 vCPUs (AMD EPYC).", "rev-vdW-DF2 single point in VASP, after a rough start in RPBE, 5 runs (80 to 84 atoms): 398 to 741 s each on 16 vCPUs (AMD EPYC, Intel Xeon).", "RPBE single point in VASP, after a rough start in RPBE, 5 runs (80 to 84 atoms): 324 to 679 s each on 16 vCPUs (AMD EPYC).", "HSE06-D3(BJ) single point in VASP, after a rough start in RPBE, 5 runs (80 to 84 atoms): 718 to 4,458 s each on 32 vCPUs (AMD EPYC, Intel Xeon).", "r²SCAN+rVV10 force constants by finite differences in VASP, 5 runs (80 to 84 atoms): 6,363 to 12,177 s each on 32 vCPUs (AMD EPYC, Intel Xeon).", "r²SCAN+rVV10 force constants by finite differences in VASP (4 atoms): 442 s on 8 vCPUs (AMD EPYC).", "r²SCAN+rVV10 search for saddles and their ends in VASP, with the learned potential PET-MAD choosing the steps (84 atoms): 26,985 s on 32 vCPUs (Intel Xeon).", "search for open lines to the bond with the learned potential PET-MAD and D3(BJ) (84 atoms): 906 s on 16 vCPUs (AMD EPYC).", "r²SCAN+rVV10 search for a direct attack in VASP, with the learned potential PET-MAD choosing the steps (84 atoms): 11,452 s on 32 vCPUs (AMD EPYC).", "search for an intact product with the learned potential PET-MAD and D3(BJ) (84 atoms): 320 s on 16 vCPUs (Intel Xeon)."]}